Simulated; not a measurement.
{"formula": "ScPt2Sn", "space_group": "Cmcm", "property": "electric field gradients and quadrupole couplings", "method": {"name": "r²SCAN", "program": "our DFT code", "known_error": "These runs use's own PAW data, which differ from the ground state's."}, "notes": ["The gradients are for atoms at rest. Vzz is the tensor's principal value of largest size. A coupling is the size of eQVzz/h, for the isotope's tabulated quadrupole moment Q (Stone, IAEA, INDC(NDS)-0833, 2021).", "Spin–orbit coupling is left out, which can move the gradients at and beside Pt and Sn. In our tests it moved some heavy elements' by next to nothing, and Bi's in Bi₂Se₃ by over half.", "We haven't compared a gradient at Pt with measurement, so the known error doesn't cover it."], "caution": "Some of these results are doubtful; see the notes after them.", "values": {"sites": {"Sc": {"Vzz_1e21_V_per_m2": 2.94, "asymmetry": 0.32, "isotope": "45Sc", "quadrupole_coupling_size_MHz": 15.6, "highest_NQR_line_MHz": 3.31}, "Pt": {"Vzz_1e21_V_per_m2": 22.9, "asymmetry": 0.99}, "Sn": {"Vzz_1e21_V_per_m2": 13.8, "asymmetry": 0.01}}}, "structure": {"cell": {"a": 3.451, "b": 12.054, "c": 7.149}, "sites": [["Sc", "4c", 0, 0.0253, 0.25], ["Pt", "8f", 0, 0.3866, 0.0498], ["Sn", "4c", 0, 0.7532, 0.25]], "relaxed_in": "r²SCAN", "starting_structure": "a calculated one from the Alexandria database"}, "ground_state": {"method": "r²SCAN", "program": "our DFT code", "energy_above_hull_meV_per_atom": 34, "magnetic_order": "none"}, "repeats": [{"of": "a calculation of field gradients", "report": ["Electric field gradients at Pt, by VASP in r²SCAN, for the crystal at rest. Vzz is the tensor's principal value of largest size, in 10²¹ V/m², and η its asymmetry. Every atom is held where it was in our DFT code's calculation of the field gradients.", "Pt: Vzz = ±27.4 and η = 0.99.", "Vzz at other sites: Sc +2.95, Sn +12.3.", "Spin–orbit coupling is left out, which can move the gradients at and beside Pt and Sn.", "The number of sites follows from the structure, which the repeat holds, so it isn't checked.", "In our repeats of about 150 crystals, VASP's gradients of over 10²¹ V/m² at Os to Hg differed in size from those of our DFT code by a median 19%, and were the larger four times in five."]}], "notes_on_the_results": {"notes": ["By Löwdin's projections in our DFT code, Pt's d orbitals hold 9.07 electrons, and dxy + dx²−y² − (dxz + dyz)/2 − dz² is −0.03, with z along the axis of Vzz. These counts move charge from anions to cations, so they compare only between sites with like neighbours, and to about 0.03 electron. A positive imbalance makes Vzz more positive, but uneven p orbitals, which aren't counted, often outweigh it.", "The gradient at Pt is what is left of large parts that cancel.", "At Sc and Sn, a coarser mesh of k-points may change the gradient by up to a quarter, or by 0.04 × 10²¹ V/m² where it is small.", "Where the asymmetry is near 1, Vzz's sign and axis say little.", "The remaining notes are on the crystal's structure and ground state.", "Another structure of this formula, one built by analogy with a form of YPt₂Sn, in space group P6_3/mmc, lies 19 meV per atom below the crystal."]}, "run_times": {"this_property": ["Our DFT code, r²SCAN single point with electric field gradients (8 atoms, 2,688 k-points): 3.8 min on 4 vCPUs (Intel Xeon).", "Our DFT code, r²SCAN single point with electric field gradients on a coarser k-mesh as a check (8 atoms, 1,344 k-points): 1.8 min on 4 vCPUs (Intel Xeon).", "Our DFT code, r²SCAN single point (8 atoms, 600 k-points): 32 s on 4 vCPUs (AMD EPYC).", "Together these used 24 vCPU-minutes."]}}